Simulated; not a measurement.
{"formula": "CaCu2GaGe", "space_group": "Imm2", "property": "orbital make-up of the electronic states", "method": {"name": "r²SCAN, with Löwdin's projections of the states", "program": "our DFT code", "known_error": "In our tests on 61 crystals, our DFT code and VASP agreed within 0.05 eV on a centre and 1 point on a share nine times in ten, but another choice of orbitals often changes a share by 10 to 60% of itself, and typically moves a centre by 0.1 eV, or by 0.3 for an early metal's d and 0.7 for a metal's p."}, "notes": ["Our DFT code projects the states on free atoms' orbitals, made orthogonal by Löwdin's method, and our own script averages over energy, so counts and shares are approximate.", "A shell's centre is the mean energy of the middle 80% of its filled states, over all its element's atoms, and its marks are the means around their 10% and 90% points. Its count includes its share of the bonds, so a formally empty shell has one too.", "Energies are from the Fermi level, and states are counted down to −12 eV, or −17 for Ga 4s, Ga 4p, Ge 4s and Ge 4p. A shell may have gaps between its marks, so its centre is a mean and needn't be a level. Weight in a distant band can pull a mark far out, and the centre too.", "Densities of states are of both spins, and are converged to about 5%, except beside narrow peaks and in dips. Those at the Fermi level are averaged over about 0.1 eV, so beside a steep edge they take in its tail.", "The rest of the states lies in shells that aren't named, such as most elements' outer s, or in no orbital, as between the atoms. Most metals' empty p shells aren't projected on, so their neighbours' counts and shares take in part of that weight.", "The empty d shell of Ca is projected on for the shares, and not for the counts.", "The d shell of Ca is wide enough to take in part of the neighbours' states, so its weight at the Fermi level can be too high."], "values": {"filled_shells": {"Cu 3d": {"electrons_per_atom": 9.8, "centre_eV": -3.12, "lower_mark_eV": -3.9, "upper_mark_eV": -2.1}, "Ga 4s": {"electrons_per_atom": 1.3, "centre_eV": -6.48, "lower_mark_eV": -10.3, "upper_mark_eV": -1.5}, "Ga 4p": {"electrons_per_atom": 2.6, "centre_eV": -3.25, "lower_mark_eV": -8.0, "upper_mark_eV": -0.7}, "Ge 4s": {"electrons_per_atom": 1.5, "centre_eV": -8.7, "lower_mark_eV": -10.6, "upper_mark_eV": -3.1}, "Ge 4p": {"electrons_per_atom": 3.5, "centre_eV": -2.96, "lower_mark_eV": -6.3, "upper_mark_eV": -0.5}}, "states_at_the_fermi_level_per_eV_per_atom": 0.35, "mean_states_per_eV_per_atom_in_ranges_from_the_fermi_level": {"−1.5 to 0 eV": 0.44, "−0.3 to 0 eV": 0.41, "0 to 0.3 eV": 0.32, "0 to 1.5 eV": 0.27}, "shares_at_the_fermi_level_percent": {"Ge 4p": 25, "Ca 3d": 20, "Ga 4p": 17, "Cu 3d": 13, "Ga 4s": 3, "Ge 4s": 2, "the rest": 20}, "states_at_the_fermi_level_per_eV_per_atom_of_its_element": {"Ca 3d": 0.36, "Cu 3d": 0.11, "Ga 4s": 0.057, "Ga 4p": 0.3, "Ge 4s": 0.03, "Ge 4p": 0.45}}, "structure": {"cell": {"a": 4.033, "b": 4.11, "c": 10.472}, "sites": [["Ca", "2a", 0, 0, 0], ["Cu", "2a", 0, 0, 0.384], ["Cu", "2b", 0, 0.5, 0.7423], ["Ga", "2b", 0, 0.5, 0.2594], ["Ge", "2a", 0, 0, 0.6113]], "relaxed_in": "r²SCAN", "starting_structure": "a calculated one from the Alexandria database"}, "ground_state": {"method": "r²SCAN", "program": "our DFT code", "energy_above_hull_meV_per_atom": 53, "magnetic_order": "none"}, "notes_on_the_results": {"notes": ["Within 1.5 eV of the Fermi level the density of states, per eV and atom and averaged over about 0.1 eV, is highest (0.55) at the lower end of that range. Within 1.5 eV of the Fermi level it is lowest (0.19) at the upper end of that range."]}, "run_times": {"this_property": ["Our DFT code, r²SCAN single point with density of states, 2 runs (5 atoms, 10×10×10 k-mesh, 18×18×18 k-mesh for the density of states): 38 s each on 16 vCPUs (AMD EPYC).", "Of these, the runs added for the analysis of the shells (methods run: r²SCAN) used 10 vCPU-minutes.", "Of these, the runs added for the analysis of the Fermi level (methods run: r²SCAN) used 10 vCPU-minutes.", "A calculation may also rest on runs that weren't added for it."]}}